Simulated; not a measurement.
{"formula": "Ta6NiRh", "space_group": "Pm-3", "property": "electric field gradients and quadrupole couplings", "method": {"name": "r²SCAN", "program": "dft", "known_error": "In our tests on 74 crystals, 83 quadrupole couplings of various elements lay typically 10% from the measured ones, and within 25% four times in five, though small ones can be far off."}, "notes": ["The gradients are for atoms at rest. Vzz is the tensor's principal value of largest size. A coupling is the size of eQVzz/h, for the isotope's tabulated quadrupole moment Q (Stone, IAEA, INDC(NDS)-0833, 2021).", "Spin–orbit coupling is left out, which can move the gradients at and beside Ta. In our tests it moved some heavy elements' by next to nothing, and Bi's in Bi₂Se₃ by over half."], "structure": {"cell": {"a": 5.102}, "sites": [["Ta", "6f", 0.2495, 0, 0.5], ["Ni", "1a", 0, 0, 0], ["Rh", "1b", 0.5, 0.5, 0.5]], "relaxed_in": "r²SCAN", "starting_structure": "a guess, made by putting other elements into a structure that a learned potential had relaxed, and scaling its cell"}, "values": {"sites": {"Ta": {"Vzz_1e21_V_per_m2": 22.1, "asymmetry": 0.43, "Vzz_axis": "along ⟨100⟩ (towards a neighbouring Ta)", "isotope": "181Ta", "quadrupole_coupling_size_MHz": 1697, "highest_NQR_line_MHz": 357}, "Ni": {"Vzz_1e21_V_per_m2": 0.0}, "Rh": {"Vzz_1e21_V_per_m2": 0.0}}}, "ground_state": {"method": "r²SCAN", "program": "dft", "energy_above_hull_meV_per_atom": 59, "magnetic_order": "none"}, "notes_on_the_results": {"notes": ["By Löwdin's projections, Ta's d orbitals hold 4.13 electrons, and dxy + dx²−y² − (dxz + dyz)/2 − dz² is −0.35, with z along the axis of Vzz. These counts move charge from anions to cations, so they compare only between sites with like neighbours, and to about 0.03 electron. A positive imbalance makes Vzz more positive, but uneven p orbitals, which aren't counted, often outweigh it."]}, "run_times": {"this_property": ["r²SCAN single point with electric field gradients (8 atoms, 3,456 k-points): 16 s on 16 vCPUs (AMD EPYC).", "r²SCAN single point with electric field gradients (8 atoms, 1,458 k-points): 18 s on 4 vCPUs (AMD EPYC).", "r²SCAN single point (8 atoms, 686 k-points): 20 s on 4 vCPUs (AMD EPYC).", "Together these used 6.8 vCPU-minutes."]}}